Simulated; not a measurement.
{"formula": "LaOS", "space_group": "Cmce", "property": "point defect", "of": {"defect": "N on O's site"}, "method": {"name": "HSE06 supercell at one k-point, with the atoms held where r²SCAN left them after a search in PBEsol, and corrected for its size", "program": "VASP 6.6.1, with our DFT code for the band gap and the permittivities, and pydefect 0.10.1 for the correction", "known_error": "Only two deep acceptors' levels were checked, which were 0.06 and 0.13 eV deeper than measured."}, "notes": ["Charges from +1 to −1 were calculated, in a supercell of 72 atoms whose images lie 11.9 Å apart. There, at one mean-value k-point, away from Γ, VASP relaxed eight defect structures with PBEsol, and then, with r²SCAN, the best at each charge that the defect held. A relaxation stops, often at its first step in the second functional, once it is predicted to gain under 4 meV more in the first or 8 meV in the second, and that gain is counted. One that runs out of steps may have up to 50 meV left. The size correction (after Kumagai and Oba) uses a static permittivity of 12.6 to 16.8 by axis.", "Only the nearest neighbours are listed, so longer bonds may be left out.", "The remaining notes are on the crystal's structure and ground state.", "The gap in r²SCAN is typically 20 to 30% too narrow, by our tests."], "caution": "Some of these results are doubtful; see the notes after them.", "structure": {"cell": {"a": 13.271, "b": 5.95, "c": 5.945}, "sites": [["La", "8d", 0.1612, 0, 0], ["O", "8e", 0.25, 0.2442, 0.25], ["S", "8f", 0, 0.1247, 0.625]], "relaxed_in": "r²SCAN", "starting_structure": "a measured one from the Crystallography Open Database"}, "values": {"host_band_gap_eV": 2.5, "stable_charges": [0, -1], "further_charges_may_be_stable": true, "transition_levels": [{"charges": "0/-1", "above_valence_band_eV": null, "below_conduction_band_eV": null}]}, "ground_state": {"method": "r²SCAN", "program": "our DFT code", "energy_above_hull_meV_per_atom": 0, "magnetic_order": "none"}, "notes_on_the_results": {"notes": ["VASP then ran HSE06 on two of the defect's structures and on the perfect cell, with the atoms held. Those are the states that were stable in r²SCAN or might become so, and the hybrid hasn't tested any other charge. The valence-band top is the perfect cell's highest level, moved by r²SCAN's step from its k-point to the true top, and the gap of 2.5 eV is HSE06's by our DFT code.", "As the Fermi level rises through the gap, the defect's charge goes from 0 to −1. (0/−1) isn't settled: at a charge of 0, the search for a trapped hole found only one that is spread over many atoms, whose depth this method can't give. It isn't known whether the defect can turn positive.", "Counting from the valence-band top, the study from r²SCAN's energies, in the same gap, has (0/−1) not settled.", "At a charge of −1, it has 4 La at 2.34 to 2.37 Å, where O had 4 La at 2.39 to 2.43 Å.", "In HSE06 some of the charge is in a band at a charge of 0, so that state is left out.", "Much of the conduction-band bottom lies on La, whose 4f levels r²SCAN misplaces, so the defect's levels are less sure than usual.", "These further numbers aren't settled. A state at a charge of 0 isn't counted, since some of the charge is in a band. If it is counted, then by HSE06's own states, at 0 and −1, (0/−1) lies 0.03 eV above the valence-band top. The energy of so spread a hole depends on the cell. At its one k-point, the perfect crystal's highest filled level lies 0.25 eV below the valence-band top, and the hole gains up to 0.09 eV by exchange with itself.", "HSE06 often makes so wide a gap too narrow, by a few tenths of an eV or, in the widest, by over 2 eV, so levels may lie further from one edge or both than is given, and one just inside the true gap may be missed."]}, "run_times": {"this_property": ["Our DFT code, r²SCAN single point (12 atoms, 36 k-points): 7 s on 4 vCPUs (AMD EPYC).", "Our DFT code, HSE06 single point with band energies (12 atoms, 36 k-points, bands at 2 k-points): 71 s on 16 vCPUs (AMD EPYC).", "Our DFT code, r²SCAN single point with band energies (12 atoms, 90 k-points, bands at 4 k-points): 12 s on 4 vCPUs (AMD EPYC).", "Our DFT code, r²SCAN DFPT Γ-point phonons, permittivity and Born charges with their ground state (12 atoms, 64 k-points, further k-points of its own for the field's response): 41 s on 16 vCPUs (AMD EPYC).", "pydefect, finite-size charge corrections, 11 runs: 2 s each on 4 vCPUs, summing to 22 s.", "Its runs, timed or not, include those on the perfect crystal, and the semilocal search for the defect's structures."]}}